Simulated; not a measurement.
{"formula": "LaP", "space_group": "Fm-3m", "property": "point defect", "of": {"defect": "interstitial Li"}, "method": {"name": "HSE06 supercell at one k-point, with the atoms held where r²SCAN+rVV10 left them after a search in PBEsol, and corrected for its size", "program": "VASP 6.6.1, with our DFT code for the band gap and the permittivities, and pydefect 0.10.1 for the correction", "known_error": "This sort of defect wasn't checked systematically, but donors' levels deeper than 0.1 eV were 0.3 eV from measured ones on average, and anion vacancies' 0.5 eV; those tests had no host whose gap r²SCAN closes."}, "notes": ["A shallow level's depth isn't the hybrid's own, since the model takes its mass and permittivity from the study in r²SCAN."], "caution": "Some of these results are doubtful; see the notes after them.", "values": {"host_band_gap_eV": 0.13, "stable_charges": [1, 0], "transition_levels": [{"charges": "+1/0", "above_valence_band_eV": 0.13, "below_conduction_band_eV": 0.0, "kind": "shallow donor"}]}, "structure": {"cell": {"a": 6.05}, "sites": [["La", "4a", 0, 0, 0], ["P", "4b", 0.5, 0.5, 0.5]], "relaxed_in": "r²SCAN+rVV10", "starting_structure": "a measured one from the Crystallography Open Database"}, "ground_state": {"method": "r²SCAN+rVV10", "program": "our DFT code", "energy_above_hull_meV_per_atom": 0, "magnetic_order": "none"}, "notes_on_the_results": {"notes": ["Charges from +1 to −1 were calculated, in a supercell of 54 atoms whose images lie 12.8 Å apart. There, at one mean-value k-point, away from Γ, VASP relaxed four defect structures with PBEsol, and then, with r²SCAN+rVV10, the best at each charge that the defect held. A relaxation stops, often at its first step in the second functional, once it is predicted to gain under 4 meV more in the first or 8 meV in the second, and that gain is counted. One that runs out of steps may have up to 50 meV left. The size correction (after Kumagai and Oba) uses a static permittivity of 58. Across a direct gap of only 0.32 eV that permittivity may be too large, and so the correction too small. It may also be unconverged.", "VASP then ran HSE06 on two of the defect's structures and on the perfect cell, with the atoms held. Those are the states that were stable in r²SCAN or might become so, and the hybrid hasn't tested any other charge. The valence-band top is the perfect cell's highest level, moved by r²SCAN's step from its k-point to the true top, and the gap of 0.1 eV is HSE06's by our DFT code.", "As the Fermi level rises through the gap, the defect's charge goes from +1 to 0. (+1/0) is shallow: no deeper state of its electron was found, and a hydrogen-like model with a calculated band mass of 0.16 free-electron masses binds it by under 0.01 eV. No negative state was found to be stable in the gap.", "Counting from the valence-band top, the study from r²SCAN+rVV10's energies, in the same gap, has (+1/0) shallow, under 0.01 eV from the conduction-band bottom by a hydrogen-like model.", "At a charge of +1, it has 4 P at 2.53 Å and 4 La at 2.79 Å.", "In HSE06 some of the charge is in a band at a charge of 0, so that state is left out.", "Much of the conduction-band bottom lies on La, whose 4f levels r²SCAN+rVV10 misplaces, so the defect's levels are less sure than usual.", "These further numbers aren't settled. A state at a charge of 0 isn't counted, since some of the charge is in a band. If it is counted, then by HSE06's own states, at +1 and 0, (+1/0) lies 0.62 eV inside the conduction band. The energy of so spread an electron depends on the cell. At its one k-point, the perfect crystal's lowest empty level lies 0.81 eV above the conduction-band bottom, and the electron gains up to 0.09 eV by exchange with itself.", "With so narrow a gap in r²SCAN the bands are far from parabolic, so the band mass is rough, and so is a shallow level's depth. Only the nearest neighbours are listed, so longer bonds may be left out.", "In r²SCAN+rVV10 the crystal's bands meet or nearly do, so its step to the valence-band top is rough.", "The remaining notes are on the crystal's structure and ground state.", "The ground state's bands, in r²SCAN+rVV10, touch or overlap only slightly, and that functional can close a real gap."]}, "run_times": {"this_property": ["Our DFT code, r²SCAN single point, 2 runs (2 atoms): 4 s (6×6×6 k-mesh) and 7 s (16×16×16 k-mesh) on 4 vCPUs (AMD EPYC).", "Our DFT code, r²SCAN single point with band energies, 4 runs (2 atoms): from 4 s (9×9×9 k-mesh, bands at 3 k-points) to 6 s (9×9×9 k-mesh, bands at 132 k-points) on 4 vCPUs (AMD EPYC), summing to 20 s.", "Our DFT code, HSE06 single point with band energies, 4 runs (2 atoms, 7×7×7 k-mesh): from 13 s (bands at 2 k-points) to 34 s (bands at 6 k-points) on 16 vCPUs (AMD EPYC), summing to 84 s.", "Our DFT code, r²SCAN DFPT Γ-point phonons, permittivity and Born charges with their ground state (2 atoms, 9×9×9 k-mesh, 14×14×14 k-mesh for the density and further k-points of its own for the field's response): 19 s on 4 vCPUs (AMD EPYC).", "pydefect, finite-size charge corrections, 5 runs: 2 to 3 s each on 4 vCPUs, summing to 12 s.", "Its runs, timed or not, include those on the perfect crystal, and the semilocal search for the defect's structures."]}}